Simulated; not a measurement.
{"formula": "Ni8Ge2As", "space_group": "C2/m", "property": "electric field gradients and quadrupole couplings", "method": {"name": "r²SCAN", "program": "our DFT code", "known_error": "In our tests on 74 crystals, 83 quadrupole couplings of various elements lay typically 10% from the measured ones, and within 25% four times in five, though small ones can be far off."}, "notes": ["The gradients are for atoms at rest. Vzz is the tensor's principal value of largest size. A coupling is the size of eQVzz/h, for the isotope's tabulated quadrupole moment Q (Stone, IAEA, INDC(NDS)-0833, 2021). A site's number counts its element's sites in the structure's order.", "The gradient at Ni1, Ni2, Ni3 and Ni4 is less sure than the known error says. In our repeats of gradients over 0.3 × 10²¹ V/m² that passed our other checks, our DFT code's and VASP's sizes differed by over a quarter at 17 of 48 sites of Ni and 12 of 44 of Ir, against 4% of all others."], "caution": "Some of these results are doubtful; see the notes after them.", "values": {"sites": {"Ni1": {"Vzz_1e21_V_per_m2": 1.71, "asymmetry": 0.81, "isotope": "61Ni", "quadrupole_coupling_size_MHz": 6.7, "highest_NQR_line_MHz": 3.7}, "Ni2": {"Vzz_1e21_V_per_m2": 1.28, "asymmetry": 0.79, "isotope": "61Ni", "quadrupole_coupling_size_MHz": 5.03, "highest_NQR_line_MHz": 2.76}, "Ni3": {"Vzz_1e21_V_per_m2": -1.57, "asymmetry": 0.35, "isotope": "61Ni", "quadrupole_coupling_size_MHz": 6.15, "highest_NQR_line_MHz": 3.14}, "Ni4": {"Vzz_1e21_V_per_m2": -2.53, "asymmetry": 0.64, "isotope": "61Ni", "quadrupole_coupling_size_MHz": 9.92, "highest_NQR_line_MHz": 5.29}, "Ge": {"Vzz_1e21_V_per_m2": 4.36, "asymmetry": 0.11, "isotope": "73Ge", "quadrupole_coupling_size_MHz": 20.6, "highest_NQR_line_MHz": 3.44}, "As": {"Vzz_1e21_V_per_m2": -5.96, "asymmetry": 0.24, "Vzz_axis": "at 43° to its shortest bond (to Ni)", "isotope": "75As", "quadrupole_coupling_size_MHz": 44.8, "highest_NQR_line_MHz": 22.6}}}, "structure": {"cell": {"a": 12.89, "b": 3.814, "c": 5.563, "beta": 111.56}, "sites": [["Ni", "4i", 0.0962, 0, 0.4449], ["Ni", "4i", 0.1667, 0, 0.9311], ["Ni", "4i", 0.3163, 0, 0.7462], ["Ni", "4i", 0.4763, 0, 0.2313], ["Ge", "4i", 0.3142, 0, 0.3257], ["As", "2a", 0, 0, 0]], "relaxed_in": "r²SCAN", "starting_structure": "a calculated one from the Alexandria database"}, "ground_state": {"method": "r²SCAN", "program": "our DFT code", "energy_above_hull_meV_per_atom": 73, "magnetic_order": "none"}, "notes_on_the_results": {"notes": ["By Löwdin's projections, As's p orbital along the axis of Vzz holds 1.31 electrons, and the two across it 1.28 each on average. These counts move charge from anions to cations, so they compare only between sites with like neighbours, and to about 0.03 electron. In our tests an imbalance of under 0.2 electron followed the gradient poorly.", "At Ni1, Ni2, Ni3, Ni4 and Ge, a coarser mesh of k-points may change the gradient by up to a quarter, or by 0.04 × 10²¹ V/m² where it is small.", "Where the asymmetry is near 1, Vzz's sign and axis say little."]}, "run_times": {"this_property": ["Our DFT code, r²SCAN single point with electric field gradients, 2 runs (11 atoms): 26 s (800 k-points) and 34 s (1,536 k-points) on 16 vCPUs (AMD EPYC).", "Our DFT code, r²SCAN single point (11 atoms, 800 k-points): 60 s on 16 vCPUs (Intel Xeon).", "Together these used 32 vCPU-minutes."]}}